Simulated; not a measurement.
{"formula": "ZnMnO(PO4)", "space_group": "C2/c", "property": "band gap", "method": {"name": "HSE06, without phonons or spin–orbit coupling", "program": "dft", "known_error": "In our tests on 44 magnetic insulators of 3d metals, HSE06 missed the measured gap, mostly an edge of absorption, by 0.7 eV on average, and was usually too wide."}, "notes": ["Whether the gap is direct is judged in the zone of the magnetic cell, which is twice as large as the crystal's primitive cell and folds its bands.", "Excitations within a partly filled d shell can absorb light far below this gap.", "The remaining notes are on the crystal's structure and ground state.", "r²SCAN+U can choose the wrong magnetic order, or give one to a crystal that really has none."], "structure": {"cell": {"a": 7.172, "b": 8.32, "c": 6.834, "beta": 117.61}, "sites": [["Zn", "4e", 0, 0.3109, 0.25], ["Mn", "4a", 0, 0, 0], ["P", "4e", 0, 0.6339, 0.25], ["O", "4e", 0, 0.0851, 0.25], ["O", "8f", 0.0171, 0.2617, 0.5751], ["O", "8f", 0.1847, 0.4898, 0.8542]], "relaxed_in": "r²SCAN+U (U = 1.7 eV on Mn)", "starting_structure": "a calculated one from the Materials Project"}, "values": {"band_gap_eV": 2.77, "gap_type": "direct", "least_direct_gap_eV": 2.77, "sizes_of_the_largest_moments_within_atomic_spheres_μB": {"Mn": 3.28}}, "ground_state": {"method": "r²SCAN+U", "program": "dft", "energy_above_hull_meV_per_atom": 25, "band_gap_eV": 1.3, "magnetic_order": "antiferromagnetic"}, "run_times": {"this_property": ["HSE06 single point with band energies (32 atoms, 3×3×3 k-mesh, bands at 9 k-points, spin-polarised): 88 s on 16 vCPUs (AMD EPYC)."]}}